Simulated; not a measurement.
{"formula": "HfZr2Ni4P4", "space_group": "Pm", "property": "optical response and colour of a metal", "method": {"name": "r²SCAN", "program": "dft", "known_error": "In our tests on 21 metals, its reflectance near 633 nm missed the measured one by 4 percentage points in the median, but by 19 to 28 in copper, TiN and AuAl₂, and in an earlier test by 38 in VN."}, "notes": ["The spectrum is that of independent particles, without local fields or spin–orbit coupling. The free electrons' damping isn't calculated, but taken as 0.1 eV. The transitions between bands are smeared by 0.1 eV, and their lifetimes, which would smooth peaks and dips, are left out.", "A reflectance is a flat surface's at normal incidence, and the colour is that of its mirror reflection in daylight. They and ε are means over polarisations. The film is free-standing and has that mean ε, and the sunlight is AM1.5G. The sphere is far smaller than the wavelength, and a value for a range is a mean over photon energy."], "values": {"unscreened_plasma_energy_of_free_electrons_eV": null, "polarisation_of_plasmon_and_onset": "none, as they are those of the mean ε", "lowest_plasmon_eV": null, "interband_onset_eV": null, "reflectance_percent": {"450 nm": 47, "550 nm": 50, "633 nm": 49, "650 nm": 50}, "permittivity_at_633_nm": {"ε1": 7.1, "ε2": 19}, "interband_ε2": {"0.5 eV": 28, "0.75 eV": 30, "1 eV": 33, "1.25 eV": 25, "1.5 eV": 23, "2 eV": 19, "3 eV": 13, "5 eV": 10}, "colour_CIELAB": {"L*": 76, "a*": -2, "b*": 3, "C*": 4}, "sunlight_absorbed_by_an_opaque_piece_percent": 49, "daylight_through_a_10_nm_film_percent": 23, "width_of_hyperbolic_range_eV": 0.0, "absorption_of_a_small_sphere_in_water_um2_per_um3": {"400 to 700 nm": 13, "700 to 1350 nm": 4.1}, "mean_interband_ε2_from_800_to_2500_nm": 28}, "structure": {"cell": {"a": 6.247, "b": 3.689, "c": 6.979, "beta": 91.22}, "sites": [["Hf", "1a", 0, 0, 0], ["Zr", "1a", 0.4938, 0, 0.8471], ["Zr", "1b", 0.5359, 0.5, 0.475], ["Ni", "1a", 0.3816, 0, 0.2247], ["Ni", "1a", 0.88, 0, 0.6046], ["Ni", "1b", 0.1579, 0.5, 0.7171], ["Ni", "1b", 0.6658, 0.5, 0.1053], ["P", "1a", 0.2375, 0, 0.5334], ["P", "1a", 0.7647, 0, 0.2887], ["P", "1b", 0.2875, 0.5, 0.0538], ["P", "1b", 0.7953, 0.5, 0.7867]], "relaxed_in": "r²SCAN", "starting_structure": "a calculated one from the Open Quantum Materials Database"}, "ground_state": {"method": "r²SCAN", "program": "dft", "energy_above_hull_meV_per_atom": 97, "magnetic_order": "none"}, "notes_on_the_results": {"notes": ["In this method it is a semimetal, whose few free carriers depend on how the Fermi level is smeared. Their plasma energy comes out about 1.3 eV (1.4 at 44° from c, 1.3 along b and 1.1 at 45° from a), which is too rough to count as a value, and the plasmon gets none either.", "Up to 8 eV, the mean ε₂ of the transitions between bands has a local peak of 33 at 1.0 eV. It is already over 1 at 0.3 eV, the lowest energy that is looked at, so no onset is given.", "At 633 nm, depending on the polarisation, the reflectance runs from 47 to 52%, a contrast of 4 points by the unrounded values.", "The absorption of a small sphere of it in water has no strong, clear peak between 0.5 and 5 eV, but rises to 40 μm² per μm³ by 5 eV. The sphere's plasmon needs ε₁ near −3.5 and a small ε₂.", "From 5.95 eV to 7.31 eV, ε₁ is negative for one polarisation and positive for another. But to count as hyperbolic it has to be larger in size than ε₂ in both, and no such range is 0.05 eV wide. Within that stretch it comes nearest at 6.99 eV, where ε is −0.89 + 7.3i at 27° from c and 0.96 + 8.0i at 28° from a."]}, "run_times": {"this_property": ["r²SCAN single point with independent-particle optics (11 atoms, 378 k-points, 157 bands, k·p interpolation between the k-points): 2.3 min on 16 vCPUs (Intel Xeon)."]}}